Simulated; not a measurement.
{"formula": "AgNbF6", "space_group": "P-31c", "property": "orbital make-up of the electronic states", "method": {"name": "r²SCAN, with Löwdin's projections of the states", "program": "our DFT code", "known_error": "In our tests on 61 crystals, our DFT code and VASP agreed within 0.05 eV on a centre and 1 point on a share nine times in ten, but another choice of orbitals often changes a share by 10 to 60% of itself, and typically moves a centre by 0.1 eV, or by 0.3 for an early metal's d and 0.7 for a metal's p."}, "notes": ["Our DFT code projects the states on free atoms' orbitals, made orthogonal by Löwdin's method, and our own script averages over energy, so counts and shares are approximate.", "A shell's centre is the mean energy of the middle 80% of its filled states, over all its element's atoms, and its marks are the means around their 10% and 90% points. Its count includes its share of the bonds, so a formally empty shell has one too.", "What a shell has below the lowest energy that is counted, as in the 2s bands of N, O and F, is left out, so its count can be short.", "Energies are from the valence-band top, and states are counted down to −12 eV. A shell may have gaps between its marks, so its centre is a mean and needn't be a level. Weight in a distant band can pull a mark far out, and the centre too.", "The shares of the highest filled and the lowest empty state are means over any states that are degenerate with them. Those within 0.3 eV can differ, since a flatter band nearby can outweigh that state.", "The rest of the states lies in shells that aren't named, such as most elements' outer s, or in no orbital, as between the atoms. Most metals' empty p shells aren't projected on, so their neighbours' counts and shares take in part of that weight.", "The remaining notes are on the crystal's structure and ground state.", "r²SCAN puts Cu's and Ag's filled d levels too high, so such a compound's gap is typically 1 to 2 eV too narrow, and can close."], "structure": {"cell": {"a": 5.286, "c": 10.73}, "sites": [["Ag", "2c", "1/3", "2/3", 0.25], ["Nb", "2b", 0, 0, 0], ["F", "12i", 0.004, 0.295, 0.1037]], "relaxed_in": "r²SCAN", "starting_structure": "a calculated one from the Alexandria database"}, "values": {"filled_shells": {"Ag 4d": {"electrons_per_atom": 9.9, "centre_eV": -0.51, "lower_mark_eV": -1.6, "upper_mark_eV": -0.1}, "Nb 4d": {"electrons_per_atom": 2.2, "centre_eV": -5.77, "lower_mark_eV": -6.5, "upper_mark_eV": -4.8}, "F 2p": {"electrons_per_atom": 5.5, "centre_eV": -4.28, "lower_mark_eV": -6.0, "upper_mark_eV": -3.3}}, "shares_within_0.3_eV_of_the_valence_band_top_percent": {"Ag 4d": 88, "F 2p": 10, "Nb 4d": 1, "the rest": 1}, "shares_within_0.3_eV_of_the_conduction_band_bottom_percent": {"Nb 4d": 70, "F 2p": 23, "the rest": 7}, "shares_of_the_highest_filled_state_percent": {"Ag 4d": 86, "F 2p": 13, "the rest": 1}, "shares_of_the_lowest_empty_state_percent": {"Nb 4d": 69, "F 2p": 18, "the rest": 13}}, "ground_state": {"method": "r²SCAN", "program": "our DFT code", "energy_above_hull_meV_per_atom": 6, "magnetic_order": "none"}, "notes_on_the_results": {"notes": ["The remaining notes are on the crystal's structure and ground state.", "The crystal lies 6 meV per atom above another structure of this formula, one from the Materials Project in space group P4_2/mcm."]}, "run_times": {"this_property": ["Our DFT code, r²SCAN single point with density of states (16 atoms, 108 k-points, 864-point k-mesh for the density of states): 13 s on 16 vCPUs (AMD EPYC)."]}}